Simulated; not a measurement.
{"formula": "TlAl(SO4)2", "space_group": "P-3m1", "property": "refractive index and optical absorption", "method": {"name": "r²SCAN with spin–orbit coupling, by independent particles, with the shift that would give HSE06's gap without the coupling, and without excitons, local fields or phonons", "program": "dft", "known_error": "In our tests it missed 15 measured gaps of compounds of Tl, Pb or Bi by 0.4 eV on average, mostly too low, and eight refractive indices were 4% too high."}, "notes": ["Each transition is smeared by 0.1 eV, which limits how well an onset is placed.", "The remaining notes are on the crystal's structure and ground state.", "The gap in r²SCAN is typically 20 to 30% too narrow, by our tests.", "With spin–orbit coupling a gap in r²SCAN is usually too narrow, so it needn't be nearer the real one than the gap without."], "caution": "The crystal's structure or ground state is in some doubt; see the notes after the results.", "structure": {"cell": {"a": 4.992, "c": 8.017}, "sites": [["Tl", "1a", 0, 0, 0], ["Al", "1b", 0, 0, 0.5], ["S", "2d", "1/3", "2/3", 0.2977], ["O", "2d", "1/3", "2/3", 0.1168], ["O", "6i", 0.1727, 0.8273, 0.3596]], "relaxed_in": "r²SCAN", "starting_structure": "a calculated one from the Materials Cloud three-dimensional crystals database, as copied in the data set Massive Atomic Diversity"}, "values": {"refractive_index_at_long_wavelengths": 1.63, "electronic_permittivity": 2.67, "refractive_index_at_589_nm": 1.65, "refractive_index_at_589_nm_by_polarisation": {"across c": 1.65, "along c": 1.66}, "birefringence_at_long_wavelengths": 0.01, "birefringence_at_589_nm": 0.01, "abbe_number": 58, "onset_of_direct_absorption_at_1_per_μm_eV": 6.77, "onset_above_band_gap_eV": 0.44, "onset_of_direct_absorption_at_10_per_μm_eV": 6.94, "direct_absorption_at_589_nm_per_μm": 0, "efficiency_of_an_ideal_solar_cell_0.5_μm_thick_by_direct_absorption_percent": 0.0}, "ground_state": {"method": "r²SCAN", "program": "dft", "energy_above_hull_meV_per_atom": 36, "magnetic_order": "none"}, "notes_on_the_results": {"notes": ["Every transition is moved up by 1.18 eV, which without the coupling would make the least direct gap 6.79 eV, as in HSE06. The coupling narrows r²SCAN's least direct gap by 0.34 eV, to 5.28 eV, which the shift makes 6.46 eV. It narrows r²SCAN's band gap by 0.34 eV, and the same change turns the 6.67 eV in HSE06 into 6.33 eV.", "Direct absorption that is under 1 per μm, but can still matter in a thick piece, begins at the least direct gap of 6.46 eV.", "Some polarisation reaches 1 per μm at 6.75 eV, and at 6.84 eV all of them do, a spread of 0.09 eV. By axis, it is first reached at 6.75 eV across c and 6.84 eV along c.", "Up to 13 eV, the mean ε₂, smoothed, has peaks of 1.7 at 7.4 eV, 2.7 at 9.2 eV, 2.6 at 10.7 eV and 2.8 at 12.0 eV.", "Without the coupling, by the same functional and shift, absorption would reach 1 per μm at 7.38 eV, which is 0.71 eV above its band gap of 6.67 eV; the spread between polarisations would be 0.18 eV; the index at 589 nm would be 1.64; the Abbe number would be 61.5; a film's efficiency would be 0.0%.", "The remaining notes are on the crystal's structure and ground state.", "The crystal lies 36 meV per atom above another structure of this formula, one built by analogy with a form of RbAlS₂O₈, in space group P-3."]}, "run_times": {"this_property": ["r²SCAN single point, 2 runs (12 atoms): 8 s (75 k-points) and 13 s (288 k-points) on 4 vCPUs (AMD EPYC).", "HSE06 single point with band energies (12 atoms, 36 k-points, bands at 5 k-points): 11 s on 16 vCPUs (AMD EPYC).", "r²SCAN+SOC single point with band energies (12 atoms, 75 k-points, with a search for the band edges over many further k-points): 8 s on 16 vCPUs (AMD EPYC).", "r²SCAN+SOC single point with independent-particle optics (12 atoms, 196 k-points, 12,544-point k-mesh for the optics, 80 empty bands): 20 min on 32 vCPUs (AMD EPYC).", "r²SCAN single point with independent-particle optics (12 atoms, 196 k-points, 12,544-point k-mesh for the optics, 40 empty bands): 2.5 min on 16 vCPUs (AMD EPYC).", "r²SCAN single point with independent-particle optics (12 atoms, 144 k-points, 40 empty bands): 3.7 min on 4 vCPUs (AMD EPYC).", "Together these used 12 vCPU-hours."]}}